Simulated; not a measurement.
{"formula": "La3MgAlS7", "space_group": "P6_3", "property": "dielectric response", "method": {"name": "r²SCAN perturbation theory, at 0 K", "program": "dft", "known_error": "In our tests against measurements, in r²SCAN, electronic permittivities of main-group and closed-shell compounds were typically 4% too high (65 crystals), and static ones under 20 were 4% off (85, mostly measured at room temperature)."}, "notes": ["The indices and the reflectance, at normal incidence, hold well below the gap and above the vibrations, and the polarisability is by Clausius and Mossotti's relation. A single permittivity is a mean over directions, and the single index and the reflectance follow from the mean electronic permittivity. The principal indices are listed lowest first, and the birefringence is their spread.", "Tensors have x along a and y in the plane of a and b, and a Born tensor is that of the atom at its site's listed position, with a row for each direction of the field. An element's sites are numbered in the structure's order.", "The listed frequencies are harmonic, at Γ and transverse, with each degenerate set given once. Stability away from Γ wasn't calculated.", "The static permittivity is for a cell that keeps its shape, so it leaves out any part from a piezoelectric strain.", "The remaining notes are on the crystal's structure and ground state.", "The gap in r²SCAN is typically 20 to 30% too narrow, by our tests."], "caution": "Some of these results are doubtful; see the notes after them.", "structure": {"cell": {"a": 10.251, "c": 6.116}, "sites": [["La", "6c", 0.1396, 0.376, 0], ["Mg", "2a", 0, 0, 0.2909], ["Al", "2b", "1/3", "2/3", 0.4201], ["S", "2b", "1/3", "2/3", 0.7834], ["S", "6c", 0.0886, 0.234, 0.5473], ["S", "6c", 0.1031, 0.5833, 0.2743]], "relaxed_in": "r²SCAN", "starting_structure": "a calculated one from the Materials Project"}, "values": {"static_permittivity": 16.9, "electronic_permittivity": 5.99, "ionic_permittivity": 10.9, "refractive_index": 2.45, "principal_refractive_indices": [2.425, 2.46, 2.46], "birefringence": 0.035, "reflectance_below_the_gap": 0.176, "electronic_polarisability_Å3_per_formula_unit": 41.5, "static_permittivity_tensor": [[15.4, 0, 0], [0, 15.4, 0], [0, 0, 20.0]], "electronic_permittivity_tensor": [[6.05, 0, 0], [0, 6.05, 0], [0, 0, 5.88]], "born_charges_e": [{"site": "La", "mean": 4.22, "tensor": [[3.84, -0.12, 0.31], [-0.06, 5.02, 0.52], [0.31, 0.16, 3.81]]}, {"site": "Mg", "mean": 2.05, "tensor": [[1.92, -0.01, 0], [0.01, 1.92, 0], [0, 0, 2.3]]}, {"site": "Al", "mean": 2.57, "tensor": [[2.34, 0.08, 0], [-0.08, 2.34, 0], [0, 0, 3.03]]}, {"site": "S1", "mean": -2.36, "tensor": [[-2.2, -0.02, 0], [0.02, -2.2, 0], [0, 0, -2.69]]}, {"site": "S2", "mean": -2.61, "tensor": [[-3.01, -0.11, 0.08], [-0.2, -2.13, -0.28], [0.03, -0.18, -2.7]]}, {"site": "S3", "mean": -2.36, "tensor": [[-2.67, 0.21, 0.26], [0.27, -2.43, -0.21], [0.37, -0.17, -1.99]]}], "infrared_active_frequencies_cm-1": [53, 75, 90, 100, 140, 151, 153, 168, 169, 197, 197, 204, 217, 225, 246, 261, 266, 277, 326, 350, 422, 470], "permittivity_that_each_adds": [0.42, 0.08, 2.13, 0.14, 0.33, 2.72, 0.89, 0.09, 0.86, 0.0, 0.05, 0.14, 0.18, 0.68, 1.21, 0.11, 0.25, 0.07, 0.15, 0.01, 0.27, 0.14], "other_optical_frequencies_cm-1": [75, 81, 86, 87, 110, 138, 149, 175, 176, 189, 192, 206, 216, 231, 234, 241, 255, 259, 273, 282, 338, 356, 438, 475], "highest_polar_longitudinal_frequency_cm-1": 492}, "ground_state": {"method": "r²SCAN", "program": "dft", "energy_above_hull_meV_per_atom": 0, "magnetic_order": "none"}, "notes_on_the_results": {"notes": ["The k-mesh may be coarse for the vibrations. It wasn't refined further, since a small error in their forces would change the static permittivity by under 4%.", "Of the 10.9 that the ions add to the mean permittivity, 2.72 comes from the vibration at 151 cm⁻¹ (kinetic energy 58% S and 31% La), 2.13 from that at 90 cm⁻¹ (62% S, 20% La and 18% Mg) and 1.21 from that at 246 cm⁻¹ (88% S). The lowest vibration that adds 0.1 or more is at 53 cm⁻¹ (81% La and 17% S), and adds 0.42. The polar vibrations' mean frequency, weighted by what each adds and taken over inverse squares, is 125 cm⁻¹.", "The lowest optical vibration's kinetic energy is 81% La and 17% S, and the highest one's 63% Al and 37% S."]}, "run_times": {"this_property": ["r²SCAN DFPT Γ-point phonons, permittivity and Born charges with their ground state (24 atoms, 36 k-points, further k-points of its own for the field's response): 2.2 min on 16 vCPUs (AMD EPYC)."]}}